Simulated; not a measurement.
{"formula": "K6MgBr8", "space_group": "Fm-3m", "property": "relaxed structure and formation energy", "method": {"name": "r²SCAN+rVV10", "program": "dft"}, "notes": ["A learned potential took the relaxation's first steps, and DFT finished it. No distortion of lower symmetry was looked for, except any that an order of spins or orbitals brings, so the crystal may be unstable against one.", "The hull is built from a list of measured and predicted phases of these elements, in the same method. Most of those were relaxed by a learned potential and then loosely by DFT, which in a few left the potential's cell as it was.", "A label such as Br1 counts that element's sites, in the structure's order.", "The formation energy is relative to bcc K, hcp Mg and solid Br₂.", "Our list of phases has no other structure of this formula, so none was compared.", "The gap of a halide in r²SCAN+rVV10 is typically 25 to 35% too narrow, by our tests."], "structure": {"cell": {"a": 12.908}, "sites": [["K", "24d", 0, 0.25, 0.25], ["Mg", "4a", 0, 0, 0], ["Br", "8c", 0.25, 0.25, 0.25], ["Br", "24e", 0.2114, 0, 0]], "relaxed_in": "r²SCAN+rVV10", "before_relaxation": {"source": "a calculated one, made by putting other elements into a structure from the Materials Project or the Crystallography Open Database and relaxing it with the learned potential PET-OMat", "space_group": "Fm-3m", "cell": {"a": 13.193}, "sites": [["K", "24d", 0, 0.25, 0.25], ["Mg", "4a", 0, 0, 0], ["Br", "8c", 0.25, 0.25, 0.25], ["Br", "24e", 0.2092, 0, 0]]}}, "values": {"formation_energy_eV_per_atom": -1.912, "energy_above_hull_meV_per_atom": 21, "cohesive_energy_eV_per_atom": 3.19, "band_gap_eV": 4.83, "gap_is_direct": true, "least_direct_gap_eV": 4.83, "density_g_per_cm3": 2.77, "volume_Å3_per_atom": 35.85, "magnetic_order": "none", "dimensions_of_bonding": 3, "is_polar": false, "nearest_neighbours_Å": {"Mg–Br": 2.73, "K–Br": 3.23}, "neighbours": {"K": "6 Br (2 at 3.23 and 4 at 3.27 Å) [KBr₆ octahedron, angles 72 to 108°]", "Mg": "6 Br at 2.73 Å [MgBr₆ octahedron]", "Br1": "6 K at 3.23 Å", "Br2": "1 Mg at 2.73 Å and 4 K at 3.27 Å"}, "lowest_mixture_of_other_formulas": [{"formula": "KBr", "space_group": "Fm-3m", "share_of_atoms": 0.667, "formation_energy_eV_per_atom": -1.979, "structure_is_from": "the Materials Project"}, {"formula": "KMgBr3", "space_group": "Pnma", "share_of_atoms": 0.333, "formation_energy_eV_per_atom": -1.839, "structure_is_from": "Alexandria"}], "energy_above_that_mixture_meV_per_atom": 21}, "notes_on_the_results": {"notes": ["The relaxed crystal is itself among the listed phases, one built by analogy.", "No moments survive from a start with parallel spins.", "The band gap is direct, at Γ."], "on_the_method": {"known_error": "On compounds with a large volume per atom in our tests, it missed measured formation enthalpies by 0.06 eV per atom and volumes by 1.7% on average. Its competing phases and elements may have used any of our builds. Put on one zero, their energies agreed within 0.13 meV per atom in nine of ten, but about one magnetic run in fifty ended in another state."}}, "run_times": {"relaxation_and_ground_state": ["The learned potential PET-MAD, first guess at the structure, which DFT may not use (15 atoms): 10 s on 4 vCPUs (Intel Xeon).", "r²SCAN+rVV10 single point (15 atoms, 16 k-points, spin-polarised): 13 s on 4 vCPUs (Intel Xeon).", "r²SCAN+rVV10 relaxation (15 atoms, 16 k-points, 5 steps): 17 s on 4 vCPUs (Intel Xeon).", "r²SCAN+rVV10 relaxation (15 atoms, 4×4×4 k-mesh, 2 steps): 6 s on 16 vCPUs (Intel Xeon).", "r²SCAN+rVV10 single point with band energies (15 atoms, 16 k-points, bands at 22 k-points): 8 s on 16 vCPUs (Intel Xeon).", "r²SCAN+rVV10 single point with band energies (15 atoms, 16 k-points, bands at 11 k-points): 14 s on 4 vCPUs (Intel Xeon).", "Together these used 7.3 vCPU-minutes."]}}